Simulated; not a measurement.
{"formula": "YZrIn2", "space_group": "P4/mmm", "property": "magnetic ground state among collinear orders", "method": {"name": "r²SCAN", "program": "dft", "known_error": "On metals with no moment on V to Ni or in an f shell in our tests, it told rightly whether a magnet has a net moment or is an antiferromagnet in 4 of 7, gave moments to 7 of 18 that have no magnetic order, and made weak magnets' moments several times too large. Its competing phases and elements may have used any of our builds. Put on one zero, their energies agreed within 0.13 meV per atom in nine of ten, but about one magnetic run in fifty ended in another state."}, "notes": ["The moments are spins alone, and a site's is that within a sphere whose radius is about 0.4 of its atom's shortest bond.", "r²SCAN can give a metal moments that are too large, or that the real one lacks, and can choose the wrong order."], "caution": "Some of these results are doubtful; see the notes after them.", "values": {"magnetic_order": "antiferromagnetic", "kind_of_order_is_decided_in_this_method": false, "net_moment_μB_per_formula_unit": 0.0, "site_moments_μB": {"Y": [0.3, -0.3]}, "list_of_orders": [{"order": "the ground state's order (spins opposed in none of the Y–Y pairs at 3.28 Å and all at 8.89 Å)", "energy_meV_per_magnetic_atom": -0.9}, {"order": "spins opposed in none of the Y–Y pairs at 3.28 Å and half at 8.89 Å", "energy_meV_per_magnetic_atom": -0.6}, {"order": "parallel spins", "energy_meV_per_magnetic_atom": 0}, {"order": "spins opposed in half of the Y–Y pairs at 3.28 Å and none at 8.89 Å (0.2 μB on Y)", "energy_meV_per_magnetic_atom": 15.9}]}, "structure": {"cell": {"a": 3.271, "c": 8.926}, "sites": [["Y", "1a", 0, 0, 0], ["Zr", "1b", 0, 0, 0.5], ["In", "2h", 0.5, 0.5, 0.2614]], "relaxed_in": "r²SCAN", "starting_structure": "a calculated one from the Alexandria database"}, "ground_state": {"method": "r²SCAN", "program": "dft", "energy_above_hull_meV_per_atom": 38}, "notes_on_the_results": {"notes": ["By their coarse meshes of k-points, the list's energies can be several meV off.", "The magnetic order is undecided, since the lowest states are too close to rank with confidence. One of them has a net moment of 0.4 μB per formula unit, and the values are for another. Spins are parallel out to 7.31 Å, and opposed in all of the Y–Y pairs at 8.93 Å and in none at 9.25 Å. The spins form alternating (001) layers, 8.9 Å apart.", "This is the lowest state found from nine collinear starts. The list's distances and energies, per Y, are from rougher runs with fewer k-points, on the structure relaxed from parallel spins. With the two compared states relaxed and with the full k-points, this state lies 0.8 meV per Y below parallel spins. The list leaves out further states, from +18.1 up."]}}